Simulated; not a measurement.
{"formula": "Cr2MoO6", "space_group": "P4_2/mnm", "property": "effective masses", "method": {"name": "r²SCAN+U without spin–orbit coupling or phonons, as the bare bands' conductivity masses, averaged over each edge's carriers at 300 K", "program": "The DFT code and BoltzTraP2 26.3.1"}, "notes": ["A carrier's mass is the harmonic mean over directions.", "The distance to the next band is the least at one k-point, among the states within 0.1 eV of the edge.", "The moments are held in their order, which a real crystal may have lost at 300 K. Another order, even of nearly the same energy, can halve or double a heavy mass.", "These masses can depend strongly on the U, and with the same U two codes differed by a quarter in one of our tests. Real carriers in such a crystal may hop as small polarons, which are left out.", "Coordinates of k are in the reciprocal axes of the conventional cell.", "The remaining notes are on the crystal's structure and ground state.", "In our tests on oxides, the gap in r²SCAN with a U missed measured ones by 0.5 eV on average, and was about as often too wide as too narrow.", "r²SCAN+U can choose the wrong magnetic order, or give one to a crystal that really has none."], "caution": "Some of these results are doubtful; see the notes after them.", "values": {"electron_mass_mₑ": 1.4, "electron_masses_by_direction_mₑ": {"in the ab plane": 1.4, "along c": 1.5}, "electron_density_of_states_mass_mₑ": 1.3, "effective_density_of_conduction_states_at_300_K_per_cm3": 3.7e+19, "conduction_bottom_at": "Γ", "distance_to_the_next_conduction_band_of_its_spin_eV": 0.32, "hole_mass_mₑ": 5.3, "hole_masses_by_direction_mₑ": {"in the ab plane": 4.2, "along c": 12}, "hole_density_of_states_mass_mₑ": 13, "effective_density_of_valence_states_at_300_K_per_cm3": 1.1e+21, "valence_top_at": "near k = (0.21, 0.21, 0.5)", "distance_to_the_next_valence_band_of_its_spin_eV": 0.0}, "structure": {"cell": {"a": 4.582, "c": 8.852}, "sites": [["Cr", "4e", 0, 0, 0.3351], ["Mo", "2a", 0, 0, 0], ["O", "4f", 0.3001, 0.3001, 0], ["O", "8j", 0.3045, 0.3045, 0.3397]], "relaxed_in": "r²SCAN+U (U = 1 eV on Cr and 2.7 eV on Mo)", "starting_structure": "a guess, made by putting other elements into another crystal's structure, and relaxing or resizing it with learned potentials"}, "ground_state": {"method": "r²SCAN+U", "program": "dft", "energy_above_hull_meV_per_atom": 12, "magnetic_order": "antiferromagnetic"}, "notes_on_the_results": {"notes": ["The gap of these bands, 1.14 eV, is well under HSE06's, 2.10, but HSE06 can overstate the gaps of such compounds, so either may be the nearer."], "on_the_method": {"known_error": "We have no test on magnets or on bands as narrow as its holes', whose masses depend strongly on the functional and the U, and whose real carriers often hop as small polarons."}}, "run_times": {"this_property": ["r²SCAN+U single point with band energies, 6 runs (18 atoms, 192 k-points, spin-polarised): from 19 s (bands at 40 k-points) to 62 s (bands at 320 k-points) on 16 vCPUs (AMD EPYC), summing to 4.2 min.", "r²SCAN+U single point with band energies (18 atoms, 192 k-points, bands at 1 k-point, spin-polarised): 33 s on 4 vCPUs (AMD EPYC).", "BoltzTraP2, band interpolation and Boltzmann transport (18 atoms, 14 bands, 566 irreducible k-points): 20 s on 4 vCPUs (AMD EPYC).", "Together these used 71 vCPU-minutes."]}}